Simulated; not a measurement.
{"material": "amorphous Al₃₉B₃₈Si₂₃ oxynitride with 47% N", "nominal_atomic_percent": {"Al": 16.9, "B": 16.47, "N": 26.63, "O": 30.03, "Si": 9.97}, "how_its_cells_were_made": "The learned potential PET-MAD-S 1.6 cooled 6 melts of about 98 atoms (starting temperature 3800 to 4200 K) at 100 to 120 K/ps, with its pressure corrected to DFT's, to 45% of their starting temperature, and then to 300 K in a few ps. VASP, in r²SCAN+rVV10 without spin, then relaxed each glass's atoms and volume at 0 K. Springs kept the hot anions from pairing. So fast a quench leaves more disorder than a real glass has, and the composition may really crystallise or unmix.", "caution": "Some of these results are doubtful; see the notes after them.", "cell": "Number 1 of 6. One cell's values scatter about the glass's.", "atoms_in_the_cell": {"Al": 16, "B": 16, "N": 26, "O": 29, "Si": 10}, "structure": {"method": "A learned potential's quench, last relaxed in r²SCAN+rVV10 by our DFT code.", "cubic_cell_side_angstrom": 10.219, "positions_angstrom": {"Al": [[0.17, 8.12, 9.41], [8.71, 6.34, 1.13], [4.7, 5.09, 6.96], [9.78, 1.07, 9.48], [0.73, 3.73, 1.06], [5.08, 7.97, 8.78], [7.66, 3.84, 5.92], [6.79, 0.95, 6.63], [5.84, 2.9, 8.5], [5.27, 9.65, 4.15], [2.48, 3.51, 8.85], [1.35, 9.66, 1.18], [10.09, 1.83, 6.06], [1.76, 5.95, 7.1], [2.57, 7.97, 3.69], [9.24, 6.46, 7.04]], "B": [[3.96, 3.38, 0.44], [3.61, 9.96, 1.96], [0.06, 4.53, 5.29], [0.13, 5.37, 9.44], [4.96, 5.35, 9.62], [3.08, 1.96, 1.18], [6.08, 5.27, 1.62], [8.15, 4.47, 8.63], [9.46, 3.4, 3.52], [7.8, 8.0, 9.01], [3.25, 7.75, 0.85], [5.8, 6.96, 4.94], [6.12, 3.49, 3.26], [0.08, 7.05, 4.89], [9.64, 1.34, 2.15], [1.29, 6.6, 0.95]], "N": [[4.5, 2.23, 1.03], [0.87, 9.89, 9.54], [0.51, 5.91, 5.72], [6.6, 8.69, 9.36], [4.94, 10.18, 2.43], [2.98, 8.62, 1.99], [8.89, 2.05, 3.25], [0.29, 5.6, 0.8], [3.46, 9.27, 4.87], [2.52, 3.27, 0.74], [4.48, 4.0, 9.45], [6.33, 0.66, 4.91], [2.65, 0.69, 1.49], [2.36, 9.81, 7.09], [8.22, 2.0, 6.02], [0.84, 3.38, 5.7], [2.92, 4.41, 7.15], [5.38, 4.63, 2.77], [0.76, 8.05, 4.15], [6.34, 8.01, 4.33], [5.19, 5.85, 5.34], [9.04, 4.28, 4.62], [0.01, 0.06, 2.31], [0.51, 6.52, 8.41], [0.73, 0.49, 5.03], [5.96, 1.1, 8.23]], "O": [[3.02, 1.82, 5.73], [8.33, 4.87, 7.27], [4.91, 8.62, 7.17], [8.45, 7.36, 2.56], [8.4, 0.29, 8.9], [0.31, 3.74, 2.75], [2.64, 6.47, 0.87], [7.38, 3.49, 9.07], [8.88, 5.2, 9.5], [6.43, 2.3, 2.63], [8.73, 7.73, 10.03], [5.35, 5.89, 0.58], [0.8, 4.1, 9.18], [9.91, 2.03, 0.82], [2.91, 7.13, 6.65], [0.79, 7.9, 0.87], [3.29, 6.42, 3.57], [5.9, 3.79, 6.94], [2.68, 1.78, 8.69], [8.15, 7.63, 7.74], [7.4, 5.23, 1.52], [0.34, 1.41, 7.8], [3.79, 8.2, 9.92], [5.07, 6.13, 8.46], [8.87, 7.15, 5.18], [6.82, 0.8, 0.62], [6.66, 3.34, 4.5], [3.41, 3.97, 4.52], [8.62, 9.46, 4.24]], "Si": [[5.68, 1.24, 1.64], [7.53, 1.74, 4.35], [3.44, 8.63, 6.55], [4.25, 5.22, 3.95], [8.03, 7.97, 3.96], [2.34, 0.35, 5.53], [1.73, 0.55, 8.31], [6.85, 0.15, 9.34], [0.0, 9.65, 3.91], [2.52, 3.38, 5.76]]}}, "density": {"method": "The volume that VASP's r²SCAN+rVV10 gave after the learned potential's quench.", "known_error": "It was 4% from the measured density (root mean square) in 45 oxide glasses and dense films.", "g_per_cm3": 2.67}, "thermal_conductivity": {"method": "Calculated by the harmonic theory of Allen and Feldman, in r²SCAN+rVV10 without spin, by our plane-wave PAW DFT code. That relaxed the cell's atoms again at its volume, to 0.003 eV/Å, and found its force constants by perturbation theory, at 500 eV and Γ. They were interpolated to 4×4×4 wavevectors, with the long-ranged forces of the Born charges. A mode's diffusivity sums its couplings to the others by the heat flux, and we gave that sum's delta function a Gaussian's standard deviation of 1.9 meV, which is four spacings of the lower half of the modes. The modes have Bose–Einstein statistics, and the structure is frozen at every temperature. Anharmonicity, the long free paths of sound waves, any electrons' heat and a film's interfaces are left out.", "known_error": "It usually reads low, and it failed its check on films. For about 55 bulk oxide glasses at room temperature, it gave a median 0.8 of the measured value, and 0.65 to 1.1 for eight in ten. About a quarter of those were measured as diffusivities, which we multiplied by our own heat capacities. For 19 oxide and nitride films the median was 0.8 too, but that range was 0.5 to 1.6, and it predicted the changes between one laboratory's films no better than assuming none. In–Zn and In–Ga–Zn oxides read 0.45 to 0.75, and no oxide of Hf or Zr could be checked. Other temperatures are nearly unchecked, and the cold values can be much lower still, as Si₃N₄'s was at 100 K.", "at_300_k_w_per_m_k": 1.1, "along_x_y_and_z_at_300_k_w_per_m_k": [0.993, 1.16, 1.14], "by_temperature_w_per_m_k": {"100 K": 0.447, "150 K": 0.687, "200 K": 0.866, "250 K": 0.999, "300 K": 1.1, "400 K": 1.23, "500 K": 1.31, "600 K": 1.37}}, "dielectric_response": {"method": "Perturbation theory in r²SCAN+rVV10 by our DFT code, on a shifted 2×2×2 mesh, with the ions' part from the harmonic modes at Γ. One soft mode can dominate that part in a cell.", "known_error": "These weren't themselves checked against measurements. In 356 oxide cells both constants were a median 2% above those of a method in VASP, whose static constant erred by about 25% against measured oxides. That one was 1.6 to 1.8 times too high for five of nine films with much La or Zr, and only 0.4 to 0.6 of the four highest measured constants, those of Nb₂O₅, SrTa₂O₆, LaLuO₃ and a bismuth borate.", "electronic_dielectric_constant": 3.14, "static_dielectric_constant": 6.74, "mean_born_charges_e": {"Al": 2.78, "B": 2.02, "N": -2.13, "O": -1.84, "Si": 3.21}}, "notes_on_the_results": {"caution": ["In this cell, as last relaxed in r²SCAN+rVV10 by our DFT code, boron has only two neighbours within 2 Å at 1 of 16 sites. The learned potential's fast quench often leaves such atoms, which a real glass needn't have. In r²SCAN+rVV10, cells with them typically have a harmonic mode at 1,800 to 2,100 cm⁻¹, which cells without them lack."]}, "run_times": ["r²SCAN+rVV10 relaxation, perturbation theory with a field and Allen–Feldman sums in our DFT code (97 atoms): 373 s on 16 vCPUs (AMD EPYC)."]}